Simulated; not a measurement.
{"formula": "Fr4Np3Si4O17", "space_group": "C2/m", "property": "Mössbauer parameters", "of": {"nucleus": "237Np"}, "method": {"name": "r²SCAN", "program": "dft", "known_error": "In our tests its isomer shifts missed 6 measured ones by 6 mm/s on average, of a range of 92."}, "notes": ["The parameters are for atoms at rest. They are calculated with harder PAW data than usual. Velocities are for the γ ray of 59.54 keV. They are calculated without the U, on the structure and in the magnetic order that r²SCAN+U gave. The coupling is eQVzz, for the ground level's tabulated quadrupole moment Q of +3886 mb (Stone, IAEA, INDC(NDS)-0833, 2021). A site's number counts its element's sites in the structure's order.", "The isomer shift is against NpAl₂, from the density at the nucleus by a straight line that is fitted to the measured shifts of 6 sites. So few sites, of which only one is in a metal, make the known error itself unsure. The one of Np(VI) was missed by 16 mm/s when it was left out of the fit. We haven't compared this nucleus's calculated couplings with measured ones.", "Spin–orbit coupling is left out, which can move the gradients at and beside Np. In our tests it moved some heavy elements' by next to nothing, and Bi's in Bi₂Se₃ by over half.", "The gradients are those of the magnetic state, whose order, uneven filling of the orbitals or slight distortion can give a site a gradient or an asymmetry that the structure's symmetry forbids.", "The remaining notes are on the crystal's structure and ground state.", "Nearly all the compounds of Fr from which the hull is built are copies of like elements' compounds, so a missing competing phase is likelier than usual.", "The ground state's moments on neptunium are the spins alone, without the orbital moments that spin–orbit coupling brings. The real moments on neptunium, and their order, may be quite different, or they may vanish.", "r²SCAN+U can choose the wrong magnetic order, or give one to a crystal that really has none."], "caution": "The crystal's structure or ground state is in some doubt; see the notes after the results.", "structure": {"cell": {"a": 11.59, "b": 7.607, "c": 11.909, "beta": 106.33}, "sites": [["Fr", "4i", 0.3207, 0, 0.4805], ["Fr", "4i", 0.3516, 0, 0.0785], ["Np", "2a", 0, 0, 0], ["Np", "4i", 0.0502, 0, 0.6856], ["Si", "8j", 0.1591, 0.2948, 0.2331], ["O", "2c", 0, 0, 0.5], ["O", "4i", 0.0884, 0, 0.8781], ["O", "4i", 0.3874, 0, 0.7838], ["O", "8j", 0.0899, 0.2012, 0.319], ["O", "8j", 0.1234, 0.2033, 0.1052], ["O", "8j", 0.1963, 0.2002, 0.7052]], "relaxed_in": "r²SCAN+U (U = 1 eV on Np)", "starting_structure": "a guess, made by putting other elements into another crystal's structure, with its cell estimated from like compounds, by learned potentials and a fit to DFT's volumes"}, "values": {"sites": {"Np1": {"isomer_shift_mm_per_s": -35, "quadrupole_coupling_mm_per_s": null}, "Np2": {"isomer_shift_mm_per_s": -23, "quadrupole_coupling_mm_per_s": null}}, "mean_isomer_shift_mm_per_s": -27}, "ground_state": {"method": "r²SCAN+U", "program": "dft", "energy_above_hull_meV_per_atom": 0, "magnetic_order": "ferrimagnetic", "kind_of_order_is_decided_in_this_method": false}, "notes_on_the_results": {"notes": ["At Np1 the calculation gives a quadrupole coupling eQVzz of +47.77 mm/s, from Vzz = +24.4 at 13° to its shortest bond (to O) and η = 0.75, with Vzz in 10²¹ V/m².", "At Np2 the calculation gives a quadrupole coupling eQVzz of −33.53 mm/s, from Vzz = −17.1 at 80° to its shortest bond (to O) and η = 0.43, with Vzz in 10²¹ V/m².", "No quadrupole coupling is given as a value, since the f shell may be partly filled, and this calculation can't be relied on for which of its orbitals are filled.", "No hyperfine field is given, since at Np it usually comes mostly from the 5f electrons' orbital moment, which needs spin–orbit coupling.", "The remaining notes are on the crystal's structure and ground state.", "The magnetic order is undecided, since the lowest states are too close to rank with confidence.", "An order of the f orbitals strains the crystal by up to 0.2% and shifts atoms by up to 0.04 Å, which is averaged out in the structure that is given.", "The electrons with a U may settle in several states, and this is the lowest that a search found in this cell."]}, "run_times": {"this_property": ["r²SCAN single point, 2 runs (28 atoms, spin-polarised): 90 s (24 k-points) and 4.1 min (90 k-points) on 16 vCPUs (Intel Xeon).", "r²SCAN single point with electric field gradients (28 atoms, 90 k-points, spin-polarised, 800 eV cutoff): 7.2 min on 16 vCPUs (Intel Xeon).", "Together these used 3.4 vCPU-hours."]}}